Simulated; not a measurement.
{"formula": "C12H18N2S4", "space_group": "P2_1/c", "property": "Bader charges", "method": {"name": "r²SCAN+rVV10, with Bader's analysis of the density", "program": "our DFT code", "known_error": "In our tests on over 100 crystals, our DFT code's and VASP's mean charges of an element differed by 0.01 e in the median, and by about 0.3 e at most, in perchlorates, where our DFT code's match a calculation with all the electrons."}, "notes": ["Sites are numbered by element in the order of the structure's list, and are given only where an element's atoms differ by 0.05 e or more.", "A Bader charge is not an oxidation state: in a salt it's usually smaller, and in an alloy it also counts how the atoms share the space.", "Our own script averages the atoms' charges, and gives any maximum of the density on a bond between two like atoms of a non-metal or metalloid to those atoms.", "The remaining notes are on the crystal's structure and ground state.", "In a crystal of molecules, the gap in r²SCAN+rVV10 was typically 35 to 45% narrower than by G₀W₀ in our tests."], "structure": {"cell": {"a": 8.094, "b": 10.299, "c": 9.706, "beta": 119.19}, "sites": [["C", "4e", 0.051, 0.017, 0.4659], ["C", "4e", 0.2416, 0.5367, 0.0128], ["C", "4e", 0.2603, 0.0267, 0.9586], ["C", "4e", 0.2576, 0.5226, 0.7336], ["C", "4e", 0.2166, 0.1923, 0.1293], ["C", "4e", 0.3199, 0.158, 0.0388], ["H", "4e", -0.0025, 0.0884, 0.3713], ["H", "4e", 0.1085, 0.0222, 0.8775], ["H", "4e", 0.0674, 0.2132, 0.0466], ["H", "4e", 0.2921, 0.5996, 0.1161], ["H", "4e", 0.3338, 0.0028, 0.8928], ["H", "4e", 0.2887, 0.2329, 0.9493], ["H", "4e", 0.3458, 0.0398, 0.5364], ["H", "4e", 0.2751, 0.2182, 0.6964], ["H", "4e", 0.4729, 0.1595, 0.1177], ["N", "4e", 0.2176, 0.0953, 0.2387], ["S", "4e", 0.2483, 0.6402, 0.8621], ["S", "4e", 0.3228, 0.6017, 0.6047]], "relaxed_in": "r²SCAN+rVV10", "starting_structure": "a measured one from the Crystallography Open Database"}, "values": {"mean_charges_e": {"C": 0.12, "H": 0.05, "N": -1.27, "S": 0.05}, "charges_of_unlike_sites_e": {"C1": -0.04, "C2": -0.08, "C3": -0.1, "C4": 0.55, "C5": 0.36, "C6": 0.02, "H1": 0.06, "H2": 0.07, "H3": 0.04, "H4": 0.05, "H5": 0.05, "H6": 0.06, "H7": 0.08, "H8": 0.03, "H9": 0.0}, "mean_basin_volumes_Å3": {"C": 8.8, "H": 6.3, "N": 15.3, "S": 25.9}}, "ground_state": {"method": "r²SCAN+rVV10", "program": "our DFT code", "energy_above_hull_meV_per_atom": 178, "magnetic_order": "none"}, "notes_on_the_results": {"notes": ["The remaining notes are on the crystal's structure and ground state.", "Its volume ends 8% smaller than in the measured structure from which it began. The calculation leaves out thermal and zero-point expansion.", "Another structure of this formula, in space group P2_1/c too, made of separate C₆H₉NS₂ molecules, lies 65 meV per atom below the crystal."]}, "run_times": {"this_property": ["Our DFT code, r²SCAN+rVV10 single point with Bader charges (72 atoms, 60 k-points): 35 s on 16 vCPUs (Intel Xeon)."]}}